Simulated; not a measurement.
{"formula": "Fr2PdI2Cl4", "space_group": "I4/mmm", "property": "electric field gradients and quadrupole couplings", "method": {"name": "r²SCAN+rVV10", "program": "dft", "known_error": "In our tests on 74 crystals, 83 quadrupole couplings of various elements lay typically 10% from the measured ones, and within 25% four times in five, though small ones can be far off."}, "notes": ["The gradients are for atoms at rest. Vzz is the tensor's principal value of largest size. A coupling is the size of eQVzz/h, for the isotope's tabulated quadrupole moment Q (Stone, IAEA, INDC(NDS)-0833, 2021).", "Spin–orbit coupling is left out, which can move the gradients at and beside I. In our tests it moved some heavy elements' by next to nothing, and Bi's in Bi₂Se₃ by over half.", "We haven't compared a gradient at Fr with measurement, so the known error doesn't cover it.", "The remaining notes are on the crystal's structure and ground state.", "Nearly all the compounds of Fr from which the hull is built are copies of like elements' compounds, so a missing competing phase is likelier than usual.", "With spin–orbit coupling a gap in r²SCAN+rVV10 is usually too narrow, so it needn't be nearer the real one than the gap without."], "caution": "The crystal's structure or ground state is in some doubt; see the notes after the results.", "structure": {"cell": {"a": 8.172, "c": 8.862}, "sites": [["Fr", "4d", 0, 0.5, 0.25], ["Pd", "2a", 0, 0, 0], ["I", "4e", 0, 0, 0.3401], ["Cl", "8h", 0.2004, 0.2004, 0]], "relaxed_in": "r²SCAN+rVV10", "starting_structure": "a guess, made by putting other elements into another crystal's structure, with its cell estimated from like compounds, by learned potentials and a fit to DFT's volumes"}, "values": {"sites": {"Fr": {"Vzz_1e21_V_per_m2": 9.21, "asymmetry": 0.0}, "Pd": {"Vzz_1e21_V_per_m2": null}, "I": {"Vzz_1e21_V_per_m2": 123, "asymmetry": 0.0, "isotope": "127I", "quadrupole_coupling_size_MHz": 2050, "highest_NQR_line_MHz": 615}, "Cl": {"Vzz_1e21_V_per_m2": 19.9, "asymmetry": 0.06, "Vzz_axis": "at right angles to c (towards a neighbouring Pd)", "isotope": "35Cl", "quadrupole_coupling_size_MHz": 39.2, "highest_NQR_line_MHz": 19.6}}}, "ground_state": {"method": "r²SCAN+rVV10", "program": "dft", "energy_above_hull_meV_per_atom": 0, "magnetic_order": "none"}, "notes_on_the_results": {"notes": ["In 10²¹ V/m², Vzz comes out as −5.28 (asymmetry 0.00) at Pd. That isn't given as a value, since it's what is left of large parts that cancel, on which our codes have disagreed.", "Among the atoms of Cl, Vzz lies along 2 different directions.", "By Löwdin's projections, Cl's p orbital along the axis of Vzz holds 1.62 electrons, and the two across it 1.96 each on average. These counts move charge from anions to cations, so they compare only between sites with like neighbours, and to about 0.03 electron. In our tests such counts followed large changes of a gradient, but not always those of about 10%.", "The remaining notes are on the crystal's structure and ground state.", "In our tests on compounds of Rh, Ir, Pd, Pt or Au with oxygen or a halogen, so narrow a gap in r²SCAN+rVV10 was typically 45 to 65% narrower than HSE06's, which may itself be too wide."]}, "run_times": {"this_property": ["r²SCAN+rVV10 single point with electric field gradients (9 atoms, 5×5×5 k-mesh): 13 s on 4 vCPUs (AMD EPYC).", "r²SCAN+rVV10 single point (9 atoms, 5×5×5 k-mesh): 17 s on 4 vCPUs (AMD EPYC).", "Together these used 2.0 vCPU-minutes."]}}